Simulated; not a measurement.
{"formula": "VNiGe", "space_group": "Pnma", "property": "electric field gradients and quadrupole couplings", "method": {"name": "r²SCAN", "program": "our DFT code", "known_error": "In our tests on 74 crystals, none a known magnet or with a U, 83 quadrupole couplings lay typically 10% from the measured ones, but small ones can be far off, and in four salts with nearly degenerate d orbitals Fe's Mössbauer splittings were mostly 1.6 to 3 times too large."}, "notes": ["The gradients are for atoms at rest. Vzz is the tensor's principal value of largest size. A coupling is the size of eQVzz/h, for the isotope's tabulated quadrupole moment Q (Stone, IAEA, INDC(NDS)-0833, 2021).", "The gradient at Ni is less sure than the known error says. In our repeats of gradients over 0.3 × 10²¹ V/m² that passed our other checks, our DFT code's and VASP's sizes differed by over a quarter at 17 of 48 sites of Ni and 12 of 44 of Ir, against 4% of all others.", "The gradients are those of the magnetic state, whose order, uneven filling of the orbitals or slight distortion can give a site a gradient or an asymmetry that the structure's symmetry forbids. Where it makes a site's atoms differ, the largest is given. An NQR line leaves out the hyperfine field of that order, which would split it.", "The remaining notes are on the crystal's structure and ground state.", "r²SCAN can give a metal moments that are too large, or that the real one lacks, and can choose the wrong order.", "r²SCAN's large moments on V made several metals' volumes over 5% too large in our tests."], "caution": "Some of these results are doubtful; see the notes after them.", "values": {"sites": {"V": {"Vzz_1e21_V_per_m2": -1.34, "asymmetry": 0.0, "Vzz_axis": "at 20° to its shortest bond (to Ge)", "isotope": "51V", "quadrupole_coupling_size_MHz": 1.69, "highest_NQR_line_MHz": 0.362}, "Ni": {"Vzz_1e21_V_per_m2": -1.17, "asymmetry": 0.72, "isotope": "61Ni", "quadrupole_coupling_size_MHz": 4.59, "highest_NQR_line_MHz": 2.48}, "Ge": {"Vzz_1e21_V_per_m2": -2.87, "asymmetry": 0.66, "isotope": "73Ge", "quadrupole_coupling_size_MHz": 13.6, "highest_NQR_line_MHz": 2.19}}}, "structure": {"cell": {"a": 5.991, "b": 3.77, "c": 6.994}, "sites": [["V", "4c", 0.026, 0.25, 0.1858], ["Ni", "4c", 0.1452, 0.25, 0.5587], ["Ge", "4c", 0.2587, 0.25, 0.8778]], "relaxed_in": "r²SCAN", "starting_structure": "a calculated one from the Materials Project"}, "ground_state": {"method": "r²SCAN", "program": "our DFT code", "energy_above_hull_meV_per_atom": 0, "magnetic_order": "antiferromagnetic"}, "notes_on_the_results": {"notes": ["Among the atoms of V, Vzz lies along 2 different directions.", "By Löwdin's projections, V's d orbitals hold 3.94 electrons, and dxy + dx²−y² − (dxz + dyz)/2 − dz² is −0.07, with z along the axis of Vzz. These counts move charge from anions to cations, so they compare only between sites with like neighbours, and to about 0.03 electron. A positive imbalance makes Vzz more positive, but uneven p orbitals, which aren't counted, often outweigh it.", "At Ni and Ge, a coarser mesh of k-points may change the gradient by up to a quarter, or by 0.04 × 10²¹ V/m² where it is small."]}, "run_times": {"this_property": ["Our DFT code, r²SCAN single point with electric field gradients, 2 runs (12 atoms, spin-polarised): 81 s (540 k-points) and 2.0 min (1,232 k-points) on 16 vCPUs (AMD EPYC).", "Our DFT code, r²SCAN single point (12 atoms, 540 k-points, spin-polarised): 71 s on 16 vCPUs (AMD EPYC).", "Together these used 73 vCPU-minutes."]}}